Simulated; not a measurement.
{"formula": "RbCdHfF7", "space_group": "Cmcm", "property": "band gap", "method": {"name": "HSE06, without phonons or spin–orbit coupling, but for the values that name the coupling", "program": "dft", "known_error": "In our tests on 19 halides to which it gave over 6 eV, HSE06 was 2 eV narrower than the measured gap on average."}, "notes": ["The change that spin–orbit coupling makes to the gap is from HSE06 made self-consistent with it."], "structure": {"cell": {"a": 6.805, "b": 11.065, "c": 8.504}, "sites": [["Rb", "4a", 0, 0, 0], ["Cd", "4c", 0, 0.3084, 0.25], ["Hf", "4c", 0, 0.694, 0.25], ["F", "4c", 0, 0.5106, 0.25], ["F", "8f", 0, 0.2954, 0.5142], ["F", "8g", 0.1768, 0.8492, 0.25], ["F", "8g", 0.2058, 0.142, 0.25]], "relaxed_in": "r²SCAN", "starting_structure": "a calculated one from the Materials Project"}, "values": {"band_gap_eV": 7.44, "gap_type": "direct", "valence_top_at": "Γ", "conduction_bottom_at": "Γ", "least_direct_gap_eV": 7.44, "band_gap_with_spin_orbit_eV": 7.44, "least_direct_gap_with_spin_orbit_eV": 7.44}, "ground_state": {"method": "r²SCAN", "program": "dft", "energy_above_hull_meV_per_atom": 0, "band_gap_eV": 6.02, "band_gap_with_spin_orbit_eV": 6.02, "magnetic_order": "none"}, "run_times": {"this_property": ["HSE06 single point with band energies (20 atoms, 3×3×3 k-mesh, bands at 5 k-points): 50 s on 16 vCPUs (AMD EPYC).", "HSE06 single point (20 atoms, 16 k-points): 42 s on 16 vCPUs (Intel Xeon).", "HSE06+SOC single point (20 atoms, 16 k-points): 4.0 min on 16 vCPUs (Intel Xeon).", "Together these used 89 vCPU-minutes."]}}